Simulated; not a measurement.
{"formula": "K6PbI8", "space_group": "Fm-3m", "property": "band gap", "method": {"name": "HSE06, without phonons or spin–orbit coupling, but for the values that name the coupling", "program": "dft", "known_error": "In our tests on ten halides of Tl or Pb, HSE06 without spin–orbit coupling missed the measured gap by 0.3 eV on average, either way."}, "notes": ["The change that spin–orbit coupling makes to the gap is from HSE06 made self-consistent with it.", "In our tests on five halides of Tl or Pb, HSE06's gap with the coupling was 0.4 to 1.0 eV narrower than the measured one."], "structure": {"cell": {"a": 13.938}, "sites": [["K", "24d", 0, 0.25, 0.25], ["Pb", "4a", 0, 0, 0], ["I", "8c", 0.25, 0.25, 0.25], ["I", "24e", 0.2338, 0, 0]], "relaxed_in": "r²SCAN+rVV10", "starting_structure": "a guess, made by putting other elements into another crystal's structure, and relaxing or resizing it with learned potentials"}, "values": {"band_gap_eV": 4.23, "gap_type": "indirect", "valence_top_at": "X", "conduction_bottom_at": "L", "least_direct_gap_eV": 4.33, "least_direct_gap_at": "L", "band_gap_with_spin_orbit_eV": 3.45, "least_direct_gap_with_spin_orbit_eV": 3.61}, "ground_state": {"method": "r²SCAN+rVV10", "program": "dft", "energy_above_hull_meV_per_atom": 6, "band_gap_eV": 3.81, "band_gap_with_spin_orbit_eV": 3.05, "magnetic_order": "none"}, "run_times": {"this_property": ["HSE06 single point with band energies (15 atoms, 2×2×2 k-mesh, bands at 1 k-point): 9 s on 16 vCPUs (Intel Xeon).", "HSE06 single point (15 atoms, 2×2×2 k-mesh): 16 s on 16 vCPUs (Intel Xeon).", "HSE06+SOC single point (15 atoms, 2×2×2 k-mesh): 37 s on 32 vCPUs (Intel Xeon).", "Together these used 26 vCPU-minutes."]}}